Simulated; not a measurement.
{"formula": "Al4(PO4)3(OH)3", "space_group": "C2/c", "property": "refractive index and optical absorption", "method": {"name": "r²SCAN by independent particles, moved to HSE06's gap, without excitons, local fields, phonons or spin–orbit coupling", "program": "dft", "known_error": "In our tests on 54 crystals with direct gaps over 1.2 eV, it missed the refractive index measured below the gap by 3% on average, while Abbe numbers were about a quarter too high, and absorption near the edge was often only half the measured."}, "notes": ["The onsets share the error of HSE06's gap. In our tests on 19 crystals other than halides to which it gave over 6 eV, HSE06 missed the measured gap, mostly an edge of absorption, by 0.65 eV on average, and was usually too narrow.", "The remaining notes are on the crystal's structure and ground state.", "The gap in r²SCAN is typically 20 to 30% too narrow, by our tests."], "structure": {"cell": {"a": 18.992, "b": 7.173, "c": 7.157, "beta": 101.81}, "sites": [["Al", "8f", 0.076, 0.2291, 0.159], ["Al", "8f", 0.1676, 0.4943, 0.8477], ["H", "4e", 0, 0.0033, 0.25], ["H", "8f", 0.2018, 0.293, 0.1084], ["P", "4e", 0, 0.6175, 0.25], ["P", "8f", 0.1686, 0.1336, 0.5885], ["O", "4e", 0, 0.1381, 0.25], ["O", "8f", 0.0213, 0.262, 0.9237], ["O", "8f", 0.0645, 0.4886, 0.2381], ["O", "8f", 0.1117, 0.0082, 0.1058], ["O", "8f", 0.1414, 0.2559, 0.4068], ["O", "8f", 0.1613, 0.3791, 0.0924], ["O", "8f", 0.1827, 0.2659, 0.7586], ["O", "8f", 0.2378, 0.0376, 0.5674]], "relaxed_in": "r²SCAN", "starting_structure": "a measured one from the Crystallography Open Database"}, "values": {"refractive_index_at_long_wavelengths": 1.6, "electronic_permittivity": 2.56, "refractive_index_at_589_nm": 1.61, "refractive_index_at_589_nm_by_polarisation": {"at 17° from c": 1.6, "at 29° from a": 1.61, "along b": 1.62}, "birefringence_at_long_wavelengths": 0.021, "birefringence_at_589_nm": 0.021, "abbe_number": 97, "onset_of_direct_absorption_at_1_per_μm_eV": 8.72, "onset_above_band_gap_eV": 0.96, "onset_of_direct_absorption_at_10_per_μm_eV": 9.53, "direct_absorption_at_589_nm_per_μm": 0, "efficiency_of_an_ideal_solar_cell_0.5_μm_thick_by_direct_absorption_percent": 0.0}, "measured": ["Measured: refractive index 1.619 (trolleite, at 589 nm, least principal value).", "Measured: refractive index 1.643 (trolleite, at 589 nm, greatest principal value).", "Measured: refractive index 1.639 (trolleite, at 589 nm, middle principal value)."], "ground_state": {"method": "r²SCAN", "program": "dft", "energy_above_hull_meV_per_atom": 0, "magnetic_order": "none"}, "notes_on_the_results": {"notes": ["Every transition is moved up by 1.18 eV, which makes the least direct gap 7.80 eV, as in HSE06. The band gap in HSE06 is 7.76 eV, and without phonons nothing is absorbed between the two.", "The transition across r²SCAN's least direct gap, at Γ, is weak: its Kane energy 2|p|²/m is 0.04 eV, as a mean over polarisations. That is summed over the 2 transitions within about 0.03 eV of the lowest. The first transition at that point whose mean Kane energy is 1 eV or more lies 1.06 eV higher.", "Direct absorption that is under 1 per μm, but can still matter in a thick piece, begins at the least direct gap of 7.80 eV.", "Some polarisation reaches 1 per μm at 8.60 eV, and at 8.85 eV all of them do, a spread of 0.25 eV. The first polarisation lies perpendicular to the ab plane and the last along b, 90° apart.", "Up to 15 eV, the mean ε₂, smoothed, has a peak of 3.2 at 13.2 eV."]}, "run_times": {"this_property": ["HSE06 single point with band energies (50 atoms, 15 k-points, bands at 6 k-points): 51 s on 16 vCPUs (AMD EPYC).", "r²SCAN single point with independent-particle optics, 2 runs (50 atoms, 48 k-points): 20 s (1 k-point for the optics, 92 empty bands) and 10 min (132 empty bands) on 16 vCPUs (AMD EPYC).", "Together these used 3.0 vCPU-hours."]}}